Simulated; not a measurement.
{"formula": "BaCl2", "space_group": "Fm-3m", "property": "surface energy and band edges", "of": {"face": "(3 3 1)", "termination": "Cl, with Ba at 0.42 Å beneath it as cut"}, "method": {"name": "r²SCAN+rVV10 on a slab, with HSE06 for the band edges that are marked so", "program": "dft", "known_error": "In our tests on ten faces, ionisation energies were on average 0.4 eV off in HSE06 and 0.8 in r²SCAN, and up to 1.1 and 1.7 too low (MgO), and seven faces' affinities 0.3 and 0.4 eV off on average, and up to 0.9 and 1.2; the surface energy is untested."}, "notes": ["The band edges are the crystal's own, and leave out the face's states in the gap.", "The cut breaks 10.4 Ba–Cl (3.16 Å) bonds per nm², for the two new faces together.", "The slab is bare and stoichiometric. A learned potential (PET-OMat) chose its cut and starting positions, from which r²SCAN+rVV10 relaxed it, with its middle held. A reconstruction may have been missed.", "The remaining notes are on the crystal's structure and ground state.", "A real form can lie above another if it is made at high pressure or temperature. DFT can also misrank two forms, as r²SCAN puts rutile above anatase, and hcp Co above bcc.", "The gap of a halide in r²SCAN+rVV10 is typically 25 to 35% too narrow, by our tests."], "structure": {"cell": {"a": 7.291}, "sites": [["Ba", "4a", 0, 0, 0], ["Cl", "8c", 0.25, 0.25, 0.25]], "relaxed_in": "r²SCAN+rVV10", "starting_structure": "a measured one from the Crystallography Open Database", "slab": {"atoms": 36, "thickness_A": 20.1, "surface_cell": {"a": 5.16, "b": 11.53, "gamma": 77.1}}}, "values": {"surface_energy_J_per_m2": 0.36, "ionisation_energy_eV": 7.07, "electron_affinity_eV": 1.09, "ionisation_energy_hse06_eV": 7.63, "electron_affinity_hse06_eV": 0.72, "gap_at_face_eV": 5.82, "filled_surface_states_above_valence_top_eV": 0.16, "tensile_surface_stress_averaged_over_directions_N_per_m": 0.4, "outer_atoms_move_out_from_slab_middle_A": {"Cl": 0.03}}, "ground_state": {"method": "r²SCAN+rVV10", "program": "dft", "energy_above_hull_meV_per_atom": 15, "magnetic_order": "none"}, "notes_on_the_results": {"notes": ["The remaining notes are on the crystal's structure and ground state.", "The crystal lies 15 meV per atom above another structure of this formula, a measured one (COD 1528836) in space group Pnma."]}, "run_times": {"this_property": ["The learned potential PET-OMat, first guess at the structure, which DFT may not use (3 atoms): 8 s on 4 vCPUs (Intel Xeon).", "The learned potential PET-OMat, screening and relaxations of candidate slabs, 3 runs (at most 128 atoms): from 26 s (1 face) to 85 s (8 faces) on 16 vCPUs (Intel Xeon), summing to 2.3 min.", "r²SCAN+rVV10 relaxation in a fixed cell, 3 runs (cell with vacuum): from 32 s (12 atoms, 16 k-points, 4 steps) to 1.9 min (36 atoms, 8 k-points, 5 steps) on 4 vCPUs, summing to 4.3 min.", "r²SCAN+rVV10 relaxation in a fixed cell, 5 runs (cell with vacuum): from 8 s (18 atoms, 16 k-points, 2 steps) to 37 s (48 atoms, 8 k-points, 4 steps) on 16 vCPUs (AMD EPYC), summing to 92 s.", "r²SCAN+rVV10 single point, 11 runs: from 5 s (3 atoms, 96 k-points) to 30 s (24 atoms, 12 k-points, cell with vacuum) on 4 vCPUs, summing to 2.5 min.", "r²SCAN+rVV10 single point, 5 runs (cell with vacuum): from 11 s (27 atoms, 9 k-points) to 21 s (48 atoms, 8 k-points) on 16 vCPUs (AMD EPYC), summing to 83 s.", "r²SCAN+rVV10 single point with band energies, 4 runs (cell with vacuum): from 11 s (18 atoms, 16 k-points, bands at 12 k-points) to 49 s (48 atoms, 8 k-points, bands at 18 k-points) on 16 vCPUs (AMD EPYC), summing to 1.9 min.", "r²SCAN+rVV10 single point with band energies (3 atoms, 4×4×4 k-mesh, bands at 1 k-point): 5 s on 4 vCPUs (AMD EPYC).", "HSE06 single point with band energies (3 atoms, 4×4×4 k-mesh, bands at 2 k-points): 6 s on 16 vCPUs (AMD EPYC).", "HSE06 single point, 4 runs (cell with vacuum): from 11 s (12 atoms, 9 k-points) to 46 s (27 atoms, 9 k-points) on 16 vCPUs (AMD EPYC), summing to 1.9 min.", "Together these used 2.9 vCPU-hours.", "These runs were for 4 cuts of its faces together."]}}